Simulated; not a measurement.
{"title": "InCH₃(g) → InCH₃*, on GaAs(001)-β2(2×4)", "sort": "adsorption of a growth species", "process": "epitaxy on GaAs from the vapour, or its doping, pretreatment or contamination", "equation": "InCH₃(g) → InCH₃*", "surface": "GaAs(001)-β2(2×4): two As dimers on top and one in a trench. It is clean. In the equation, * marks a group on the surface.", "molecules": ["monomethylindium"], "series": [{"series": "adsorption of a growth species, as the reaction changes (crystal: GaAs; face: (001)-β2(2×4); cover: none)", "what_changes": "the reaction", "here": "InCH₃(g) → InCH₃*"}, {"series": "adsorption of a growth species, as the face changes (reaction: InCH₃(g) → InCH₃*; crystal: GaAs; cover: none)", "what_changes": "the face", "here": "(001)-β2(2×4)"}, {"series": "adsorption of a growth species, as the crystal changes (reaction: InCH₃(g) → InCH₃*; face: (001)-β2(2×4); cover: none)", "what_changes": "the crystal", "here": "GaAs"}], "method": {"slab": "The slab has 7 atomic layers, and was built at the bulk's r²SCAN+rVV10 lattice constants. Its lowest two layers are held, as is the underside's ending of H on three dangling bonds in four. The top's reconstruction and cover were chosen, and weren't tested against others. For this record DFT relaxed all but the 56 held atoms of the slab's 124 (Ga₄₄As₅₆H₂₄), in a periodic cell of 15.97 by 15.97 Å at 90° (2.55 nm²) that is 25 Å high.", "dft": "Plane-wave PAW DFT in our DFT code, with a cutoff of 510 eV (around which the plane waves fade out), the single k-point (0.25, 0.25), Gaussian smearing of 0.02 eV and a dipole correction. Each gas is one molecule in a box, at the same cutoff. Structures were converged on r²SCAN+rVV10's own forces, to 0.03 eV/Å unless a doubt says otherwise, by our optimiser, in which a learned potential only chooses the next point. Each energy is then a single point with a search for lower electronic states, magnetic ones included. The values in HSE06-D3(BJ), rev-vdW-DF2, RPBE and ωB97M-V are such single points on r²SCAN+rVV10's structures, and not those methods' own minima or saddles. RPBE has no dispersion term, so can put a state that dispersion binds, as it does a large adsorbed molecule, far too high.", "search": "Where a state's sites or forms were searched, that was done with the potential PET-MAD (PET-MAD-S 1.6, learned from r²SCAN without spin), with D3(BJ) added. DFT relaxed the lowest few, and its lowest is given, passing over any that were seen to have split or swapped atoms. A lower form may exist. Further starts, with the atom inside an opened dimer, were built by rule."}, "known_errors": ["This sort of step hasn't been checked against measurements. Where 17 of our saddles' energies from the gas were set against experiments, mostly for small molecules on silicon and metals, r²SCAN+rVV10 was off by 0.38 eV on average (70% of their mean size), and too low in 16. On the same structures the error was 0.30 eV (55%) in rev-vdW-DF2, 0.28 eV (51%) in RPBE.", "On our structures, mostly of non-metals, VASP's single points repeated 133 of r²SCAN+rVV10's barriers to 0.008 eV on average (1% of their mean size), and 159 reaction energies to 0.012 eV (1%). A finer k-mesh moved such values by under 0.01 eV on average (under 1%), and by 0.17 eV at most.", "Energies are electronic ones, extrapolated to no smearing, with no zero-point, thermal or entropy terms and no spin–orbit coupling. They hold for this slab and coverage, and the slab's size wasn't varied for this case."], "doubts": ["Some of these results are doubtful; see the notes after them."], "values": [{"quantity": "adsorption energy", "definition": "The energy with the molecule in the lowest place that was found, less that of the surface and the molecule apart, so it's negative where it binds. No path from the gas was calculated.", "eV": {"r²SCAN+rVV10": -2.4, "HSE06-D3(BJ)": -2.54, "rev-vdW-DF2": -1.87, "RPBE": -1.11, "ωB97M-V": -2.43}, "agreement": "The slab's 4 methods with dispersion agree on the sign, and span 0.67 eV, or 28% of r²SCAN+rVV10's value. RPBE, without dispersion, has the same sign as r²SCAN+rVV10."}], "states": {"about": "All of these are r²SCAN+rVV10's, unless a key names another method. An atom's number is its place in the cell, and a bonded neighbour is any atom within about 1.3 times the sum of the covalent radii, which at a saddle can be a mere contact. Bader's charges are left out where their basins were doubtful, and on a slab with covalent bonds between like atoms, where their signs can mislead. Löwdin's are on another scale, and are too positive by the electrons that their orbitals miss, as their mean shows. A slab's gap and edges are those of the whole thin slab at its k-points, surface states and underside included, so they aren't the material's own. Those points omit Γ, so they can overstate even the slab's gap, and serve only to compare states. Where a molecule has no bound empty level, its LUMO is a state of its box. The dipole is the whole cell's, and is positive where its positive end is on top.", "each": [{"state": "the surface", "formula": "Ga₄₄As₅₆H₂₄", "forms_relaxed_by_dft": 1, "loewdin_charges_e": {"mean of all atoms": 0.03}, "gap_eV": {"r²SCAN+rVV10": 1.58, "HSE06-D3(BJ)": 2.01}, "band_edges_from_the_vacuum_eV": {"r²SCAN+rVV10": {"highest_filled": -5.35, "lowest_empty": -3.77}, "HSE06-D3(BJ)": {"highest_filled": -5.57, "lowest_empty": -3.55}}, "dipole_e_Å": -0.85}, {"state": "InCH₃ in the gas", "formula": "InCH₃", "bonded_neighbours_Å": {"In1": "C2 2.23", "C2": "H4 1.09, H5 1.09, H3 1.09, In1 2.23"}, "loewdin_charges_e": {"In1": 0.42, "C2": -0.84, "mean of all atoms": 0.03}, "homo_lumo_gap_eV": {"r²SCAN+rVV10": 2.76, "HSE06-D3(BJ)": 3.22}}, {"state": "InCH₃ on the surface", "formula": "Ga₄₄InAs₅₆CH₂₇", "forms_relaxed_by_dft": 10, "bonded_neighbours_Å": {"In125": "C126 2.18, As24 2.59, As28 2.60", "C126": "H127 1.09, H129 1.09, H128 1.09, In125 2.18"}, "loewdin_charges_e": {"In125": 0.57, "C126": -0.76, "mean of all atoms": 0.03}, "gap_eV": {"r²SCAN+rVV10": 1.5, "HSE06-D3(BJ)": 1.93}, "band_edges_from_the_vacuum_eV": {"r²SCAN+rVV10": {"highest_filled": -5.23, "lowest_empty": -3.73}, "HSE06-D3(BJ)": {"highest_filled": -5.45, "lowest_empty": -3.51}}, "dipole_e_Å": -0.73, "positions_Å": "As24 14.10 -0.38 12.84; As28 14.03 4.35 12.83; In125 13.55 1.98 13.76; C126 12.30 1.92 15.55; H127 11.78 2.86 15.72; H128 11.59 1.09 15.51; H129 12.96 1.73 16.40"}]}, "notes_on_the_results": {"doubts": ["With the molecule on it, the slab's own As24–As28 parted, so the adsorption energy includes that opening."]}, "run_times": ["relaxations with the learned potential PET-MAD and D3(BJ) (129 atoms): 175 s on 8 vCPUs (Intel Xeon).", "r²SCAN+rVV10 relaxation in our DFT code, with the learned potential PET-MAD choosing the steps, 11 runs (124 to 129 atoms): 110 to 823 s each on 16 vCPUs (AMD EPYC, Intel Xeon).", "r²SCAN+rVV10 single point in our DFT code, with a search for lower electronic states, 11 runs (124 to 129 atoms): 207 to 784 s each on 16 vCPUs (AMD EPYC, AMD EPYC 9755, Intel Xeon).", "rev-vdW-DF2 single point in our DFT code, with a search for lower electronic states, 2 runs (124 to 129 atoms): 123 to 181 s each on 16 vCPUs (AMD EPYC).", "RPBE single point in our DFT code, with a search for lower electronic states, 2 runs (124 to 129 atoms): 115 to 292 s each on 16 vCPUs (AMD EPYC, Intel Xeon).", "HSE06-D3(BJ) single point in our DFT code, with a search for lower electronic states (124 atoms): 35 s on one H200.", "ωB97M-V single point in our DFT code, with a search for lower electronic states (124 atoms): 103 s on one H200.", "r²SCAN+rVV10 relaxation of a molecule in our DFT code, with the learned potential PET-MAD choosing the steps (5 atoms): 15 s on 8 vCPUs (AMD EPYC).", "r²SCAN+rVV10 single point of a molecule in our DFT code, with a search for lower electronic states (5 atoms): 22 s on 8 vCPUs (AMD EPYC).", "rev-vdW-DF2 single point of a molecule in our DFT code, with a search for lower electronic states (5 atoms): 11 s on 8 vCPUs (AMD EPYC).", "RPBE single point of a molecule in our DFT code, with a search for lower electronic states (5 atoms): 6 s on 8 vCPUs (AMD EPYC).", "HSE06-D3(BJ) single point of a molecule in our DFT code, with a search for lower electronic states (5 atoms): 13 s on 8 vCPUs (AMD EPYC).", "ωB97M-V single point of a molecule in our DFT code, with a search for lower electronic states (5 atoms): 35 s on 8 vCPUs (AMD EPYC).", "HSE06-D3(BJ) single point in our DFT code, with a search for lower electronic states (129 atoms): 38 s on one H100.", "ωB97M-V single point in our DFT code, with a search for lower electronic states (129 atoms): 108 s on one H100."]}